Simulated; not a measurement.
{"formula": "ThHSI", "space_group": "R3m", "property": "band gap", "method": {"name": "HSE06, without phonons or spin–orbit coupling, but for the values that name the coupling", "program": "dft", "known_error": "In our tests on crystals other than halides to which it gave 4 to 6 eV, HSE06 missed 14 measured band gaps by 0.4 eV on average, nearly always too narrow, and 28 edges of absorption by as much, either way."}, "notes": ["HSE06's band edges were sought on its k-mesh, at points where the ground state's bands lie at or near their edges, and where its own levels pointed to a narrower gap. So a place that symmetry doesn't fix is usually taken from those bands, and is only rough.", "The change that spin–orbit coupling makes to the gap is from HSE06 made self-consistent with it.", "Coordinates of k are in the reciprocal axes of the conventional cell."], "structure": {"cell": {"a": 4.061, "c": 21.045}, "sites": [["Th", "3a", 0, 0, 0], ["H", "3a", 0, 0, 0.343], ["S", "3a", 0, 0, 0.5949], ["I", "3a", 0, 0, 0.7756]], "relaxed_in": "r²SCAN+rVV10", "starting_structure": "a calculated one from the Alexandria database"}, "values": {"band_gap_eV": 4.11, "gap_type": "indirect", "valence_top_at": "near k = (0.12, 0.12, 0)", "conduction_bottom_at": "near k = (0.33, 0.34, 0.09)", "least_direct_gap_eV": 4.27, "least_direct_gap_at": "near k = (0.12, 0.12, 0)", "band_gap_with_spin_orbit_eV": 3.99, "least_direct_gap_with_spin_orbit_eV": 4.12}, "ground_state": {"method": "r²SCAN+rVV10", "program": "dft", "energy_above_hull_meV_per_atom": 10, "band_gap_eV": 3.37, "band_gap_with_spin_orbit_eV": 3.27, "magnetic_order": "none"}, "run_times": {"this_property": ["HSE06 single point with band energies, 2 runs (4 atoms): 7 s (50 k-points, bands at 5 k-points) and 7 s (32 k-points, bands at 2 k-points) on 16 vCPUs (AMD EPYC).", "HSE06+SOC single point with band energies (4 atoms, 32 k-points, bands at 2 k-points): 32 s on 16 vCPUs (AMD EPYC).", "Together these used 12 vCPU-minutes."]}}